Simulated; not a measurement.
{"formula": "Zr5CuPb3", "space_group": "P6_3/mcm", "property": "Bader charges", "method": {"name": "r²SCAN, with Bader's analysis of the density", "program": "our DFT code", "known_error": "In our tests on over 100 crystals, our DFT code's and VASP's mean charges of an element differed by 0.01 e in the median, and by about 0.3 e at most, in perchlorates, where our DFT code's match a calculation with all the electrons."}, "notes": ["Sites are numbered by element in the order of the structure's list, and are given only where an element's atoms differ by 0.05 e or more.", "A Bader charge is not an oxidation state: in a salt it's usually smaller, and in an alloy it also counts how the atoms share the space.", "Our own script averages the atoms' charges, and gives any maximum of the density on a bond between two like atoms of a non-metal or metalloid to those atoms.", "Electrons between the atoms, as in an electride, count as an atom's unless the density has a maximum there.", "The values leave out spin–orbit coupling."], "structure": {"cell": {"a": 8.75, "c": 5.93}, "sites": [["Zr", "4d", "1/3", "2/3", 0], ["Zr", "6g", 0.2565, 0, 0.25], ["Cu", "2b", 0, 0, 0], ["Pb", "6g", 0.6126, 0, 0.25]], "relaxed_in": "r²SCAN", "starting_structure": "a calculated one from the Materials Project"}, "values": {"mean_charges_e": {"Zr": 1.18, "Cu": -1.29, "Pb": -1.54}, "charges_of_unlike_sites_e": {"Zr1": 0.96, "Zr2": 1.33}, "mean_basin_volumes_Å3": {"Zr": 17.1, "Cu": 19.3, "Pb": 30.6}}, "ground_state": {"method": "r²SCAN", "program": "our DFT code", "energy_above_hull_meV_per_atom": 0, "magnetic_order": "none"}, "run_times": {"this_property": ["Our DFT code, r²SCAN single point with Bader charges (18 atoms, 324 k-points): 22 s on 16 vCPUs (AMD EPYC)."]}}